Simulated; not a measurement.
{"formula": "Na2CuP2O7", "space_group": "C2/c", "property": "altermagnetism and spin splitting", "method": {"name": "r²SCAN+U (U = 3 eV on Cu)", "program": "dft", "known_error": "Its classing of a given order agreed with a second analysis for all 137 antiferromagnets in our tests, and r²SCAN overstated the largest splitting by 40% in the one metal that we set against photoemission (Yang et al., arXiv:2405.12575)."}, "notes": ["These values belong to the calculated collinear order, which may well not be the real one, and another order would have others.", "In the calculated order, spins are opposed in all of the Cu–Cu pairs at 4.00 Å and in none at 5.74 Å. The real crystal's pattern can be another.", "A mean splitting is over a k-mesh with points where symmetry allows no splitting, which in our tests made it typically 5% too low, and can hide most of a small one.", "The remaining notes are on the crystal's structure and ground state.", "In our tests on ten oxides and oxychlorides of divalent Cu, the gap in r²SCAN with a U missed measured ones by 0.4 eV on average, and was from 1.0 too narrow to 0.4 too wide.", "r²SCAN+U can choose the wrong magnetic order, or give one to a crystal that really has none."], "caution": "Some of these results are doubtful; see the notes after them.", "values": {"is_altermagnet": true, "largest_spin_moment_within_a_sphere_μB": 0.73, "wave_type": "d", "mean_splitting_in_the_top_1_eV_of_filled_states_eV": 0.024, "mean_splitting_in_the_bottom_1_eV_of_empty_states_eV": 0.008, "largest_splitting_in_those_filled_states_eV": 0.142, "is_clearly_below_other_sorts_of_order": false, "best_other_order_less_best_altermagnet_meV_per_magnetic_atom": 0.0}, "structure": {"cell": {"a": 14.602, "b": 5.741, "c": 8.003, "beta": 114.71}, "sites": [["Na", "8f", 0.2293, 0.1394, 0.2984], ["Cu", "4a", 0, 0, 0], ["P", "8f", 0.1053, 0.3424, 0.8446], ["O", "4e", 0, 0.5174, 0.25], ["O", "8f", 0.1017, 0.2166, 0.0102], ["O", "8f", 0.1086, 0.1684, 0.7006], ["O", "8f", 0.1892, 0.4838, 0.3984]], "relaxed_in": "r²SCAN+U (U = 3 eV on Cu)", "starting_structure": "a measured one from the Crystallography Open Database"}, "ground_state": {"method": "r²SCAN+U", "program": "dft", "energy_above_hull_meV_per_atom": 0, "magnetic_order": "antiferromagnetic"}, "notes_on_the_results": {"notes": ["It is an altermagnet, of d-wave type. No translation or inversion takes one spin's atoms to the other's, but a twofold rotation does. So the two spins' bands are split, with a sign that changes across two surfaces through Γ. Of the orders that were searched, the best that isn't an altermagnet lies within 0.5 meV per Cu of it, which is too close to rank. That compares the best order of each sort on the structure and k-points of the search's rougher runs, and so leaves out what each gains by relaxing. An order that alternates from cell to cell is no altermagnet. For each of the 5 distinct ways to double the cell, the one that is most like this order was also run, with no atom moved from this order's own relaxed structure. The lowest of those, which alternates across the (100) planes, lies within 0.5 meV per Cu of it, which is too close to rank. The energy that is given for the best other order counts the lowest of the doubled cells too.", "The splittings leave out spin–orbit coupling, and are between each band and the same band of the other spin at its k-point. The largest splitting found in the top 1 eV of the filled states is 0.14 eV, between −0.58 and −0.44 eV from the valence top, at a point near k = (1, 0.27, −0.2). Bands are paired in order of energy, which understates a splitting where they cross. Here k is in the reciprocal axes of the conventional cell.", "The remaining notes are on the crystal's structure and ground state.", "In rougher runs, whose k-points may differ, another magnetic order has nearly the lowest one's energy, and a gap in r²SCAN+U that is about 0.3 eV narrower."]}, "run_times": {"this_property": ["r²SCAN+U single point, 6 runs (spin-polarised): from 23 s to 43 s (both of those: 48 atoms, 40 k-points) on 16 vCPUs (AMD EPYC), summing to 3.3 min."]}}